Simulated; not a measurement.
{"formula": "TbRh3B2", "space_group": "P6/mmm", "property": "orbital make-up of the electronic states", "method": {"name": "r²SCAN, with Löwdin's projections of the states", "program": "our DFT code", "known_error": "In our tests on 61 crystals, our DFT code and VASP agreed within 0.05 eV on a centre and 1 point on a share nine times in ten, but another choice of orbitals often changes a share by 10 to 60% of itself, and typically moves a centre by 0.1 eV, or by 0.3 for an early metal's d and 0.7 for a metal's p."}, "notes": ["Our DFT code projects the states on free atoms' orbitals, made orthogonal by Löwdin's method, and our own script averages over energy, so counts and shares are approximate.", "A shell's centre is the mean energy of the middle 80% of its filled states, over all its element's atoms, and its marks are the means around their 10% and 90% points. Its count includes its share of the bonds, so a formally empty shell has one too.", "Energies are from the Fermi level, and states are counted down to −12 eV, or −17 for Tb 5d and B 2p. A shell may have gaps between its marks, so its centre is a mean and needn't be a level. Weight in a distant band can pull a mark far out, and the centre too.", "Densities of states are of both spins, and are converged to about 5%, except beside narrow peaks and in dips. Those at the Fermi level are averaged over about 0.1 eV, so beside a steep edge they take in its tail.", "The rest of the states lies in shells that aren't named, such as most elements' outer s, or in no orbital, as between the atoms. Most metals' empty p shells aren't projected on, so their neighbours' counts and shares take in part of that weight.", "The d shell of Tb is wide enough to take in part of the neighbours' states, so its weight in the filled states and at the Fermi level can be too high.", "The remaining notes are on the crystal's structure and ground state.", "Tb is calculated as trivalent, with its 4f electrons held in the core, so their moment and levels are left out. Its PAW file is pslibrary's, regenerated with an added f projector that was set by agreement with VASP."], "values": {"filled_shells": {"Tb 5d": {"electrons_per_atom": 2.0, "centre_eV": -2.98, "lower_mark_eV": -6.7, "upper_mark_eV": -0.5}, "Rh 4d": {"electrons_per_atom": 8.2, "centre_eV": -3.32, "lower_mark_eV": -6.1, "upper_mark_eV": -1.3}, "B 2p": {"electrons_per_atom": 2.4, "centre_eV": -4.33, "lower_mark_eV": -6.5, "upper_mark_eV": -1.2}}, "states_at_the_fermi_level_per_eV_per_atom": 0.36, "mean_states_per_eV_per_atom_in_ranges_from_the_fermi_level": {"−1.5 to 0 eV": 0.49, "−0.3 to 0 eV": 0.41, "0 to 0.3 eV": 0.32, "0 to 1.5 eV": 0.38}, "shares_at_the_fermi_level_percent": {"Rh 4d": 54, "B 2p": 21, "Tb 5d": 13, "the rest": 12}, "states_at_the_fermi_level_per_eV_per_atom_of_its_element": {"Tb 5d": 0.28, "Rh 4d": 0.39, "B 2p": 0.22}}, "structure": {"cell": {"a": 5.394, "c": 3.114}, "sites": [["Tb", "1a", 0, 0, 0], ["Rh", "3g", 0.5, 0, 0.5], ["B", "2c", "1/3", "2/3", 0]], "relaxed_in": "r²SCAN", "starting_structure": "a calculated one from the Materials Project"}, "ground_state": {"method": "r²SCAN", "program": "our DFT code", "energy_above_hull_meV_per_atom": 0, "magnetic_order_without_4f_moments": "none"}, "notes_on_the_results": {"notes": ["Within 1.5 eV of the Fermi level the density of states, per eV and atom and averaged over about 0.1 eV, is highest (1.05) at the lower end of that range. Within 1.5 eV of the Fermi level it is lowest (0.31) at −0.85 eV."]}, "run_times": {"this_property": ["Our DFT code, r²SCAN single point with density of states (6 atoms, 704 k-points, 4,116-point k-mesh for the density of states): 25 s on 4 vCPUs (AMD EPYC)."]}}